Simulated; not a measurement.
{"formula": "LaCoN", "space_group": "P4_2/mmc", "property": "magnetic moments under pressure", "method": {"name": "r²SCAN, from cells of slightly less and more volume with the shape and atoms relaxed, at 0 K", "program": "dft", "known_error": "In our tests of r²SCAN on three strongly magnetic metals, the net moment's fall with pressure was within 12% of the measured one in two of them, but three times too small in YFe₂, and in 29 crystals whose d ln m/d ln V was 1 or more, another meta-GGA found no magnetic order in half, and typically differed by a factor of two in the rest."}, "notes": ["The remaining notes are on the crystal's structure and ground state.", "r²SCAN can give a metal moments that are too large, or that the real one lacks, and can choose the wrong order.", "r²SCAN puts the magnetic metals Cr, Fe and Co too low in energy beside many of their compounds, so this crystal's energy above the hull may be too high."], "caution": "The crystal's structure or ground state is in some doubt; see the notes after the results.", "values": {"log_moment_slope_with_log_volume": 1.29, "hydrostatic_bulk_modulus_GPa": 129}, "structure": {"cell": {"a": 3.656, "c": 7.468}, "sites": [["La", "2e", 0, 0, 0.25], ["Co", "2b", 0.5, 0.5, 0], ["N", "2c", 0, 0.5, 0]], "relaxed_in": "r²SCAN", "starting_structure": "a calculated one from the Alexandria database"}, "ground_state": {"method": "r²SCAN", "program": "dft", "energy_above_hull_meV_per_atom": 172, "magnetic_order": "antiferromagnetic"}, "notes_on_the_results": {"notes": ["With 2% less and more volume (steps of 0.02 in ln V), and the shape and atoms relaxed, in the same magnetic order, the pressure changes by +2.68 and −2.47 GPa, which is a bulk modulus of 129 GPa. Each 1% of volume changes a by 0.29% and c by 0.42%.", "The integral of the spin density's size, which is 0.71 μB per atom, changes by −2.61% when squeezed and by +2.55% when stretched, so d ln m/d ln V is 1.29.", "The remaining notes are on the crystal's structure and ground state.", "In its magnetic order, a distortion shifts atoms by up to 0.02 Å, which is averaged out in the structure that is given."]}, "run_times": {"this_property": ["r²SCAN relaxation in a fixed cell, 5 runs (12 atoms, 484 k-points, spin-polarised): from 30 s (1 step) to 65 s (3 steps) on 16 vCPUs (Intel Xeon), summing to 3.4 min."]}}